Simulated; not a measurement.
{"formula": "MgCdGe2As4", "space_group": "I-4", "property": "point defect", "of": {"defect": "Al on Mg's site"}, "method": {"name": "r²SCAN+rVV10 supercell at one k-point, searched from several starting structures in PBEsol, corrected for its size, and set against HSE06's band edges", "program": "VASP 6.6.1, with our DFT code for the band edges and the permittivity, and pydefect 0.10.1 for the correction", "known_error": "Twenty donors' levels were 0.15 eV from measured ones on average, but the seven deeper than 0.1 eV were 0.4 off and the worst 1.4; formation energies were 0.5 eV off for Schottky and Frenkel pairs, nearly all in halides, and a like calculation of neutral oxygen vacancies was 0.8 eV off."}, "notes": ["Charges from +1 to −1 were calculated, in a supercell of 48 atoms whose images lie 10.9 Å apart. There, at one mean-value k-point, away from Γ, VASP relaxed ten defect structures with PBEsol, and then, with r²SCAN+rVV10, the best at each charge that the defect held. A relaxation stops, often at its first step in the second functional, once it is predicted to gain under 4 meV more in the first or 8 meV in the second, and that gain is counted. One that runs out of steps may have up to 50 meV left. The size correction (after Kumagai and Oba) uses a static permittivity of 13.7 to 13.9 by axis.", "Only the nearest neighbours are listed, so longer bonds may be left out."], "caution": "Some of these results are doubtful; see the notes after them.", "structure": {"cell": {"a": 5.949, "c": 11.142}, "sites": [["Mg", "2a", 0, 0, 0], ["Cd", "2c", 0, 0.5, 0.25], ["Ge", "2b", 0, 0, 0.5], ["Ge", "2d", 0, 0.5, 0.75], ["As", "8g", 0.2232, 0.2532, 0.6232]], "relaxed_in": "r²SCAN+rVV10", "starting_structure": "a calculated one from the Open Quantum Materials Database"}, "values": {"host_band_gap_eV": 1.11, "stable_charges": [1, 0], "further_charges_may_be_stable": true, "transition_levels": [{"charges": "+1/0", "above_valence_band_eV": 1.1, "below_conduction_band_eV": 0.01, "kind": "shallow donor"}], "formation_energy_with_fermi_level_at_valence_band_top_eV": {"+1": -0.2, "0": 0.91}, "formation_energy_with_fermi_level_in_mid_gap_eV": 0.36, "growth_for_these_energies": {"favours_the_defect": "most", "chemical_potentials_from_elements_at_0_K_eV": {"Al": -1.15, "Mg": -1.26}, "in_equilibrium_with": ["the phases into which the crystal would decompose, in its place", "solid GeAs₂ from the Materials Project", "solid GeAs from the Materials Project", "solid Mg₃As₂ from the Materials Project", "solid AlAs from the Materials Project"]}}, "ground_state": {"method": "r²SCAN+rVV10", "program": "our DFT code", "energy_above_hull_meV_per_atom": 6, "magnetic_order": "none"}, "notes_on_the_results": {"notes": ["Aligned by the mean electrostatic potential, HSE06's valence-band top lies 0.16 eV below r²SCAN+rVV10's, and its conduction-band bottom 0.18 eV above r²SCAN+rVV10's, whose gap is 0.78 eV with the supercell's settings. Unless it is said below, a deep level stays put while those edges move, so its depth changes by that edge's shift.", "The level (+1/0) is shallow: no deeper state of its electron was found by a search that began in PBEsol, and a hydrogen-like model with a calculated band mass of 0.091 free-electron masses binds it by under 0.01 eV.", "At a charge of +1, it has 4 As at 2.51 Å, where Mg had 4 As at 2.60 Å.", "These energies put the crystal 6 meV per atom above its competing phases of other formulas, which is within the functional's error, so it is taken as level with them, which narrows the chemical potentials' range or fixes them.", "At a charge of −1 the extra electrons spread widely from each of the search's usual starting structures that settled in PBEsol, whose conduction band lies too low. So three distorted starting structures were relaxed again at a k-point where that band lies 0.17 eV higher. The lowest structure that kept those electrons localised gave no such state back at the usual k-point, with its atoms held. A DX centre isn't ruled out.", "With the Fermi level at the valence-band top, the formation energy is 3.08 eV at a charge of −1. By these runs that charge is never stable, and in a larger cell the defect may not keep it.", "With the Fermi level less than 0.20 eV above the valence-band top its energy is below zero, so it would form until it had pushed the Fermi level back.", "The remaining notes are on the crystal's structure and ground state.", "At its size, the gap in r²SCAN+rVV10 is typically 20 to 40% too narrow, by our tests, and can be under half the real one."]}, "run_times": {"this_property": ["Our DFT code, r²SCAN single point, 2 runs (8 atoms): 10 s (4×4×4 k-mesh) and 13 s (200 k-points) on 4 vCPUs.", "Our DFT code, r²SCAN single point with band energies, 3 runs (8 atoms): from 9 s (128 k-points, bands at 3 k-points) to 23 s (128 k-points, bands at 97 k-points) on 4 vCPUs, summing to 45 s.", "Our DFT code, HSE06 single point with band energies (8 atoms, 75 k-points, bands at 2 k-points): 60 s on 16 vCPUs (AMD EPYC).", "Our DFT code, r²SCAN DFPT Γ-point phonons, permittivity and Born charges with their ground state (8 atoms, 200 k-points, further k-points of its own for the field's response): 2.7 min on 16 vCPUs (AMD EPYC).", "pydefect, finite-size charge corrections, 10 runs: 2 to 3 s each on 4 vCPUs (AMD EPYC), summing to 29 s.", "Its runs, timed or not, include those on the perfect crystal, and any on an element, but not those behind its hull of competing phases."]}}